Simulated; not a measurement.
{"formula": "BaLaIn", "space_group": "P4/nmm", "property": "magnetic ground state among collinear orders", "method": {"name": "r²SCAN", "program": "dft", "known_error": "On metals with no moment on V to Ni or in an f shell in our tests, it told rightly whether a magnet has a net moment or is an antiferromagnet in 4 of 7, gave moments to 7 of 18 that have no magnetic order, and made weak magnets' moments several times too large. Its competing phases and elements may have used any of our builds. Put on one zero, their energies agreed within 0.13 meV per atom in nine of ten, but about one magnetic run in fifty ended in another state."}, "notes": ["The moments are spins alone, and a site's is that within a sphere whose radius is about 0.4 of its atom's shortest bond.", "The polarisation is averaged over about 0.1 eV."], "caution": "Some of these results are doubtful; see the notes after them.", "structure": {"origin_choice": 2, "cell": {"a": 5.358, "c": 8.618}, "sites": [["Ba", "2c", 0.25, 0.25, 0.3641], ["La", "2a", 0.75, 0.25, 0], ["In", "2c", 0.25, 0.25, 0.7708]], "relaxed_in": "r²SCAN", "starting_structure": "a calculated one from the Alexandria database"}, "values": {"magnetic_order": "ferromagnetic", "kind_of_order_is_decided_in_this_method": false, "net_moment_μB_per_formula_unit": 0.17, "magnetisation_T": 0.016, "site_moments_μB": {"La": 0.13, "In": -0.07}, "spin_polarisation_at_fermi_level_percent": 43, "list_of_orders": [{"order": "parallel spins", "energy_meV_per_magnetic_atom": -0.6}, {"order": "no moments", "energy_meV_per_magnetic_atom": 0}]}, "ground_state": {"method": "r²SCAN", "program": "dft", "energy_above_hull_meV_per_atom": 21}, "notes_on_the_results": {"notes": ["By their coarse meshes of k-points, the list's energies can be several meV off.", "The magnetic order is undecided, since the lowest states are too close to rank with confidence. The values are for one of them. DFT often gives a metal weak moments that the real one lacks, so this one's may not be real.", "No state is clearly lower than this one, of those found from seven collinear starts. The list's distances and energies, per La, are from rougher runs with fewer k-points, on the structure relaxed from parallel spins. With the two compared states relaxed and with the full k-points, the best other state lies 1.4 meV per La higher. One rougher run, whose opposed spins are slight within the atomic spheres, ended 0.2 meV per La above parallel spins, and isn't counted among the other states."]}}